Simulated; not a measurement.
{"formula": "Y2Mo3Si4", "space_group": "P2_1/c", "property": "vacancy", "of": {"defect": "Si vacancy", "site": ["Si", "4e", 0.4094, 0.5454, 0.6307], "charge": 0}, "method": {"name": "r²SCAN supercell, relaxed in a fixed cell", "program": "dft", "known_error": "In 25 pure metals the vacancy's energy was 0.3 eV from the measured one on average and up to 1.1 eV off; no alloy or metallic compound was checked, and of magnetic compounds only two oxides, whose O vacancies were 0.3 and 0.9 eV too high."}, "notes": ["It is in a supercell of 54 atoms that repeats every 9.7 Å.", "In the compound the chemical potential of Si is at most its element's, and wherever it is lower, the vacancy costs less by as much.", "An element's sites are numbered in the order in which the structure lists them.", "The remaining notes are on the crystal's structure and ground state.", "A real form can lie above another if it is made at high pressure or temperature. DFT can also misrank two forms, as r²SCAN puts rutile above anatase, and hcp Co above bcc."], "caution": "The crystal's structure or ground state is in some doubt; see the notes after the results.", "structure": {"cell": {"a": 6.848, "b": 6.913, "c": 6.737, "beta": 108.86}, "sites": [["Y", "4e", 0.3088, 0.17, 0.4374], ["Mo", "2a", 0, 0, 0], ["Mo", "4e", 0.2497, 0.6624, 0.2513], ["Si", "4e", 0.0056, 0.6313, 0.8727], ["Si", "4e", 0.4094, 0.5454, 0.6307]], "relaxed_in": "r²SCAN", "starting_structure": "a calculated one from the Materials Project"}, "values": {"formation_energy_with_its_atom_put_in_its_element_eV": 2.96, "the_same_with_no_atom_moved_eV": 3.3, "element_as": "Si (space group Fd-3m)", "change_of_net_moment_muB": 0.0}, "ground_state": {"method": "r²SCAN", "program": "dft", "energy_above_hull_meV_per_atom": 7, "magnetic_order": "none"}, "notes_on_the_results": {"notes": ["Of the sites that DFT relaxed, the cheapest is Si2.", "Relaxing moves the nearest atoms: 1 Si by 0.02 Å inwards; 4 Mo by 0.02 to 0.18 Å outwards; 3 Y by 0.10 Å inwards.", "A learned potential (PET-OMat) gave DFT its first guesses, and found no other low minimum by pushing the atoms around this vacancy. Also relaxed: Si1, 0.14 eV higher (its largest move is Mo's 0.15 Å).", "The remaining notes are on the crystal's structure and ground state.", "The crystal lies 7 meV per atom above another structure of this formula, one built by analogy with a form of Lu₂Mo₃Si₄, in space group Pnma."]}, "run_times": {"this_property": ["The learned potential PET-OMat, relaxations of a supercell with a vacancy (53 atoms, 2 defect positions): 17 s on 16 vCPUs (AMD EPYC).", "r²SCAN relaxation in a fixed cell, 3 runs (3×3×3 k-mesh, 5 steps): from 44 s (54 atoms) to 57 s (53 atoms) on 16 vCPUs (AMD EPYC), summing to 2.5 min.", "r²SCAN single point, 9 runs: from 31 s (53 atoms, 3×3×3 k-mesh) to 3.1 min (53 atoms, 180 k-points) on 16 vCPUs (AMD EPYC), summing to 15 min.", "r²SCAN single point (18 atoms, 81 k-points): 37 s on 4 vCPUs (Intel Xeon).", "Together these used 4.8 vCPU-hours.", "Its runs, timed or not, include those on the perfect crystal, but not any shared ones behind its element's energy."]}}